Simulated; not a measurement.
{"formula": "Ca3Pd7Ag2", "space_group": "R-3m", "property": "optical response and colour of a metal", "method": {"name": "r²SCAN", "program": "dft", "known_error": "In our tests on 21 metals, its reflectance near 633 nm missed the measured one by 4 percentage points in the median, but by 19 to 28 in copper, TiN and AuAl₂, and in an earlier test by 38 in VN."}, "notes": ["The spectrum is that of independent particles, without local fields or spin–orbit coupling. The free electrons' damping isn't calculated, but taken as 0.1 eV. The transitions between bands are smeared by 0.1 eV, and their lifetimes, which would smooth peaks and dips, are left out.", "A reflectance is a flat surface's at normal incidence, and the colour is that of its mirror reflection in daylight. They and ε are means over polarisations. The film is free-standing and has that mean ε, and the sunlight is AM1.5G. The sphere is far smaller than the wavelength, and a value for a range is a mean over photon energy.", "The lowest plasmon is taken as the first energy at which ε₁ rises through zero with an ε₂ under 2, or under 5 if that zero is sharp. The strongest peak of energy loss can lie far higher. Over 8 eV ε₁ often grazes zero, so the plasmon can be many eV wide, and another zero could have counted. Its energy hasn't been tested against measurement."], "structure": {"cell": {"a": 5.417, "c": 26.658}, "sites": [["Ca", "3a", 0, 0, 0], ["Ca", "6c", 0, 0, 0.1398], ["Pd", "3b", 0, 0, 0.5], ["Pd", "18h", 0.1654, 0.8346, 0.2482], ["Ag", "6c", 0, 0, 0.3335]], "relaxed_in": "r²SCAN", "starting_structure": "a calculated one from the Alexandria database"}, "values": {"unscreened_plasma_energy_of_free_electrons_eV": 3.55, "least_unscreened_plasma_energy_over_polarisations_eV": 2.98, "polarisation_of_plasmon_and_onset": "across c", "lowest_plasmon_eV": 8.9, "interband_onset_eV": null, "reflectance_percent": {"450 nm": 52, "550 nm": 60, "633 nm": 63, "650 nm": 63}, "permittivity_at_633_nm": {"ε1": -8.9, "ε2": 19}, "interband_ε2": {"0.5 eV": 38, "0.75 eV": 31, "1 eV": 40, "1.25 eV": 39, "1.5 eV": 30, "2 eV": 18, "3 eV": 9.9, "5 eV": 4.5}, "plasmonic_quality_−ε1/ε2_at_633_nm": 0.46, "colour_CIELAB": {"L*": 82, "a*": 1, "b*": 8, "C*": 8}, "sunlight_absorbed_by_an_opaque_piece_percent": 39, "daylight_through_a_10_nm_film_percent": 29, "width_of_hyperbolic_range_eV": 0.0, "absorption_of_a_small_sphere_in_water_um2_per_um3": {"400 to 700 nm": 21, "700 to 1350 nm": 4.4}, "mean_interband_ε2_from_800_to_2500_nm": 36}, "ground_state": {"method": "r²SCAN", "program": "dft", "energy_above_hull_meV_per_atom": 9, "magnetic_order": "none"}, "notes_on_the_results": {"notes": ["The free electrons' plasma energy is 3.55 eV (3.8 across c and 3.0 along c). The plasmon is given for light polarised across c, where the crystal conducts best. That polarisation's ε₁ first rises through zero at 0.80 eV, but with an ε₂ of 36 that is too damped to count as a plasmon. The lowest zero that is sharp, or has little loss, is the plasmon at 8.90 eV.", "Up to 8 eV, the mean ε₂ of the transitions between bands has a local peak of 43 at 1.1 eV. For light polarised across c, the ε₂ of the transitions between bands is already over 1 at 0.3 eV, the lowest energy that is looked at, so no onset is given. A clear window, in which it stays under 1 just above the plasmon, is looked for only where the plasmon lies under 5 eV.", "At 633 nm, depending on the polarisation, it reflects 61% across c and 67% along c, a contrast of 6 points.", "The absorption of a small sphere of it in water has no strong, clear peak between 0.5 and 5 eV, but rises to 96 μm² per μm³ by 5 eV. The sphere's plasmon needs ε₁ near −3.5 and a small ε₂.", "From 0.58 eV to 0.80 eV, ε₁ is negative for one polarisation and positive for another, and that is the widest of several such stretches. But to count as hyperbolic it has to be larger in size than ε₂ in both, and no such range is 0.05 eV wide. Within that stretch it comes nearest at 0.63 eV, where ε is −11 + 43i across c and 6.8 + 27i along c."]}, "run_times": {"this_property": ["r²SCAN single point with independent-particle optics (12 atoms, 256 k-points, 214 bands, k·p interpolation between the k-points): 2.2 min on 4 vCPUs (AMD EPYC)."]}}